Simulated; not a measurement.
{"formula": "La5Au2Sn", "space_group": "I4/mcm", "property": "relaxed structure and formation energy", "method": {"name": "r²SCAN", "program": "our DFT code", "known_error": "On alloys and other crystals with few anions or none in our tests, it missed measured formation enthalpies by 0.05 eV per atom and volumes by 1.5% on average. Its competing phases and elements may have used any of our builds. Put on one zero, their energies agreed within 0.13 meV per atom in nine of ten, but about one magnetic run in fifty ended in another state."}, "notes": ["A learned potential took the relaxation's first steps, and DFT finished it. No distortion of lower symmetry was looked for, except any that an order of spins or orbitals brings, so the crystal may be unstable against one.", "The values with spin–orbit coupling rest on a further run, with no atom moved and the spins started along c. All the others leave it out. In our tests on six compounds, our DFT code and VASP differed by 0.01 eV per atom on average in the coupling's effect on the formation energy.", "The hull is built from a list of measured and predicted phases of these elements, in the same method. Most of those were relaxed by a learned potential and then loosely by DFT, which in a few left the potential's cell as it was.", "In our tests the cohesive energies of 22 transition metals missed by 0.4 eV per atom on average, and a compound carries its elements' errors in proportion.", "The states at the Fermi level are averaged over about 0.1 eV.", "A label such as La1 counts that element's sites, in the structure's order.", "The formation energy is relative to double hcp La, fcc Au and grey Sn.", "Our list of phases has no other structure of this formula, so none was compared.", "r²SCAN puts grey tin, the reference for Sn, about 0.1 eV per atom too far below white tin, the metal (against the real difference in Mehl et al., arXiv:2010.07168). So a metal's formation energy can be about 0.1 eV too high for each Sn atom, as our fit to measured intermetallics also finds, with a wide scatter. That changes its energy above the hull only where elemental Sn is a competing phase."], "caution": "Some of these results are doubtful; see the notes after them.", "values": {"formation_energy_eV_per_atom": -0.735, "energy_above_hull_meV_per_atom": 14, "cohesive_energy_eV_per_atom": 4.45, "band_gap_eV": 0.0, "states_at_fermi_level_per_eV_per_atom": 0.85, "unenhanced_sommerfeld_coefficient_mJ_per_K2_per_mol_of_atoms": 2.01, "density_g_per_cm3": 8.06, "volume_Å3_per_atom": 31.1, "magnetic_order": "ferromagnetic", "kind_of_order_is_decided_in_this_method": true, "net_moment_μB_per_formula_unit": 1.16, "formation_energy_with_spin_orbit_eV_per_atom": -0.756, "band_gap_with_spin_orbit_eV": 0.0, "states_at_fermi_level_with_spin_orbit_per_eV_per_atom": 0.86, "dimensions_of_bonding": 3, "is_polar": false, "nearest_neighbours_Å": {"La–Au": 3.19, "La–Sn": 3.48}, "neighbours": {"La1": "4 Au at 3.29 Å, 2 Sn at 3.48 Å and 8 La at 3.76 Å", "La2": "3 Au (1 at 3.19 and 2 at 3.20 Å), 2 Sn at 3.50 Å and 7 La at 3.66 to 4.03 Å", "Au": "8 La (2 at 3.19, 4 at 3.20 and 2 at 3.29 Å) and 1 Au at 3.21 Å", "Sn": "10 La (2 at 3.48 and 8 at 3.50 Å)"}, "lowest_mixture_of_other_formulas": [{"formula": "La5AuSn2", "space_group": "Pnma", "share_of_atoms": 0.5, "formation_energy_eV_per_atom": -0.799, "structure_is_by_analogy": true}, {"formula": "La2Au", "space_group": "Pnma", "share_of_atoms": 0.375, "formation_energy_eV_per_atom": -0.632, "structure_is_from": "the Materials Project"}, {"formula": "LaAu", "space_group": "Cmcm", "share_of_atoms": 0.125, "formation_energy_eV_per_atom": -0.9, "structure_is_from": "the Materials Project"}], "energy_above_that_mixture_meV_per_atom": 14}, "structure": {"cell": {"a": 8.451, "c": 13.936}, "sites": [["La", "4c", 0, 0, 0], ["La", "16l", 0.1587, 0.6587, 0.1444], ["Au", "8h", 0.3655, 0.8655, 0], ["Sn", "4a", 0, 0, 0.25]], "relaxed_in": "r²SCAN", "before_relaxation": {"source": "a calculated one from the Alexandria database", "space_group": "I4/mcm", "cell": {"a": 8.496, "c": 13.741}, "sites": [["La", "4c", 0, 0, 0], ["La", "16l", 0.1586, 0.6586, 0.145], ["Au", "8h", 0.3661, 0.8661, 0], ["Sn", "4a", 0, 0, 0.25]]}}, "notes_on_the_results": {"notes": ["The relaxed crystal is itself among the listed phases, one from Alexandria.", "DFT often gives a metal weak moments that the real one lacks, so this one's may not be real."]}, "run_times": {"relaxation_and_ground_state": ["The learned potential PET-MAD, first guess at the structure, which DFT may not use (16 atoms): 10 s on 4 vCPUs (AMD EPYC).", "Our DFT code, r²SCAN single point, 5 runs (16 atoms): from 19 s (75 k-points, light settings) to 1.9 min (75 k-points, spin-polarised, light settings) on 4 vCPUs (AMD EPYC), summing to 5.0 min.", "Our DFT code, r²SCAN single point, 5 runs (16 atoms): from 22 s (200 k-points) to 67 s (75 k-points, spin-polarised, light settings) on 16 vCPUs, summing to 3.2 min.", "Our DFT code, r²SCAN relaxation, 2 runs (16 atoms, 75 k-points, 5 steps): 14 s and 33 s (spin-polarised) on 16 vCPUs (AMD EPYC).", "Our DFT code, r²SCAN single point with band energies (16 atoms, 200 k-points, bands at 61 k-points, spin-polarised): 69 s on 16 vCPUs (AMD EPYC).", "Our DFT code, r²SCAN single point with density of states (16 atoms, 75 k-points, 600-point k-mesh for the density of states, spin-polarised): 86 s on 16 vCPUs (Intel Xeon).", "Our DFT code, r²SCAN+SOC single point with density of states (16 atoms, 75 k-points, 600-point k-mesh for the density of states): 2.0 min on 16 vCPUs (AMD EPYC).", "Together these used 2.6 vCPU-hours."]}}